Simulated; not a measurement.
{"formula": "NaGe3P3", "space_group": "Pmc2_1", "property": "band gap under pressure", "method": {"name": "r²SCAN, from cells of slightly less and more volume with the shape and atoms relaxed, at 0 K", "program": "dft", "known_error": "In our tests of r²SCAN on nine mostly stiff crystals without moments, the gap's dE/d ln V was on average 1.0 eV from the measured one and its dE/dP 7 meV per GPa, though a soft crystal's error per GPa can be many times that."}, "notes": ["The remaining notes are on the crystal's structure and ground state.", "The gap in r²SCAN is typically 20 to 30% too narrow, by our tests."], "caution": "Some of these results are doubtful; see the notes after them.", "values": {"gap_slope_with_pressure_meV_per_GPa": -53.3, "gap_slope_with_log_volume_eV": 1.61, "least_direct_gap_slope_with_log_volume_eV": 0.85, "hydrostatic_bulk_modulus_GPa": 30.1}, "structure": {"cell": {"a": 3.63, "b": 8.412, "c": 10.444}, "sites": [["Na", "2a", 0, 0.1345, 0], ["Ge", "2a", 0, 0.2053, 0.2854], ["Ge", "2a", 0, 0.502, 0.8508], ["Ge", "2b", 0.5, 0.317, 0.5853], ["P", "2a", 0, 0.2725, 0.7209], ["P", "2b", 0.5, 0.129, 0.4226], ["P", "2b", 0.5, 0.434, 0.9875]], "relaxed_in": "r²SCAN", "starting_structure": "a measured one from the Crystallography Open Database"}, "ground_state": {"method": "r²SCAN", "program": "dft", "energy_above_hull_meV_per_atom": 0, "band_gap_eV": 1.39, "magnetic_order": "none"}, "notes_on_the_results": {"notes": ["With 2% less and more volume (steps of 0.02 in ln V), and the shape and atoms relaxed, the pressure changes by +0.64 and −0.57 GPa, which is a bulk modulus of 30.1 GPa. Each 1% of volume changes a by 0.14%, b by 0.51% and c by 0.35%.", "The r²SCAN gap changes by −36 meV when squeezed and by +29 meV when stretched, so dE/d ln V is 1.61 eV and dE/dP is −53.3 meV per GPa.", "The least direct gap changes by −19 meV when squeezed and by +15 meV when stretched, so its dE/d ln V is 0.85 eV and its dE/dP is −28.4 meV per GPa.", "A slope of under 1 eV in the volume is within the method's error, so even its sign is unsure."]}, "run_times": {"this_property": ["r²SCAN relaxation in a fixed cell, 8 runs (14 atoms, 120 k-points): from 21 s (4 steps) to 50 s (7 steps) on 16 vCPUs (AMD EPYC), summing to 4.1 min.", "r²SCAN single point with band energies, 3 runs (14 atoms, 32 k-points, bands at 58 k-points): 11 to 13 s each on 16 vCPUs (AMD EPYC), summing to 37 s.", "Together these used 76 vCPU-minutes."]}}